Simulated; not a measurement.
{"formula": "Ba2SrSi2", "space_group": "P4/mbm", "property": "a calculation that gave no result", "of": {"calculation": "magnetocrystalline anisotropy", "settings": {"functional": "r2SCAN", "self-consistent": false}}, "method": {"name": "magnetocrystalline anisotropy, for the crystal as relaxed in r²SCAN", "program": "dft"}, "caution": "The crystal's structure or ground state is in some doubt; see the notes after the results.", "structure": {"cell": {"a": 8.245, "c": 5.203}, "sites": [["Ba", "4g", 0.1693, 0.6693, 0], ["Sr", "2b", 0, 0, 0.5], ["Si", "4h", 0.398, 0.898, 0.5]], "relaxed_in": "r²SCAN", "starting_structure": "a calculated one from the Alexandria database"}, "ground_state": {"method": "r²SCAN", "program": "dft", "energy_above_hull_meV_per_atom": 79, "magnetic_order": "ferrimagnetic", "kind_of_order_is_decided_in_this_method": false}, "notes_on_the_results": {"notes": ["The anisotropy is not settled, since the spins' response to spin–orbit coupling could not be solved.", "The remaining notes are on the crystal's structure and ground state.", "The magnetic order is undecided, since a rougher run with opposed spins, which are slight within the atomic spheres, ended near or below parallel spins and wasn't followed up. DFT often gives a metal weak moments that the real one lacks, so this one's may not be real."]}, "run_times": {"this_calculation": ["r²SCAN single point with force-theorem magnetic anisotropy, stopped by an error (10 atoms, 175 k-points, spin-polarised): 57 s on 16 vCPUs (Intel Xeon)."]}}